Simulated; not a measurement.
{"formula": "YPdIn2", "space_group": "I4mm", "property": "orbital make-up of the electronic states", "method": {"name": "r²SCAN, with Löwdin's projections of the states", "program": "our DFT code", "known_error": "In our tests on 61 crystals, our DFT code and VASP agreed within 0.05 eV on a centre and 1 point on a share nine times in ten, but another choice of orbitals often changes a share by 10 to 60% of itself, and typically moves a centre by 0.1 eV, or by 0.3 for an early metal's d and 0.7 for a metal's p."}, "notes": ["Our DFT code projects the states on free atoms' orbitals, made orthogonal by Löwdin's method, and our own script averages over energy, so counts and shares are approximate.", "A shell's centre is the mean energy of the middle 80% of its filled states, over all its element's atoms, and its marks are the means around their 10% and 90% points. Its count includes its share of the bonds, so a formally empty shell has one too.", "Energies are from the Fermi level, and states are counted down to −12 eV, or −17 for Y 4d, In 5s and In 5p. A shell may have gaps between its marks, so its centre is a mean and needn't be a level. Weight in a distant band can pull a mark far out, and the centre too.", "Densities of states are of both spins, and are converged to about 5%, except beside narrow peaks and in dips. Those at the Fermi level are averaged over about 0.1 eV, so beside a steep edge they take in its tail.", "The rest of the states lies in shells that aren't named, such as most elements' outer s, or in no orbital, as between the atoms. Most metals' empty p shells aren't projected on, so their neighbours' counts and shares take in part of that weight.", "The d shell of Y is wide enough to take in part of the neighbours' states, so its weight in the filled states and at the Fermi level can be too high.", "These states are calculated without spin–orbit coupling, which would split In 5p."], "caution": "The crystal's structure or ground state is in some doubt; see the notes after the results.", "values": {"filled_shells": {"Y 4d": {"electrons_per_atom": 2.1, "centre_eV": -2.22, "lower_mark_eV": -6.0, "upper_mark_eV": -0.3}, "Pd 4d": {"electrons_per_atom": 9.3, "centre_eV": -3.3, "lower_mark_eV": -4.3, "upper_mark_eV": -2.1}, "In 5s": {"electrons_per_atom": 1.1, "centre_eV": -5.89, "lower_mark_eV": -8.2, "upper_mark_eV": -1.9}, "In 5p": {"electrons_per_atom": 2.2, "centre_eV": -2.77, "lower_mark_eV": -6.6, "upper_mark_eV": -0.5}}, "states_at_the_fermi_level_per_eV_per_atom": 0.36, "mean_states_per_eV_per_atom_in_ranges_from_the_fermi_level": {"−1.5 to 0 eV": 0.54, "−0.3 to 0 eV": 0.44, "0 to 0.3 eV": 0.32, "0 to 1.5 eV": 0.36}, "shares_at_the_fermi_level_percent": {"In 5p": 41, "Y 4d": 40, "Pd 4d": 10, "In 5s": 4, "the rest": 5}, "states_at_the_fermi_level_per_eV_per_atom_of_its_element": {"Y 4d": 0.57, "Pd 4d": 0.14, "In 5s": 0.027, "In 5p": 0.29}}, "structure": {"cell": {"a": 13.791, "c": 9.152}, "sites": [["Y", "2a", 0, 0, 0], ["Y", "2a", 0, 0, 0.47], ["Y", "8c", 0.2025, 0.2025, 0.5856], ["Y", "8d", 0.2796, 0, 0.0719], ["Pd", "4b", 0, 0.5, 0.3457], ["Pd", "8c", 0.161, 0.161, 0.927], ["Pd", "8d", 0.215, 0, 0.4346], ["In", "8c", 0.1316, 0.1316, 0.2382], ["In", "8d", 0.1629, 0, 0.7426], ["In", "8d", 0.3826, 0, 0.5964], ["In", "16e", 0.1416, 0.3507, 0.3352]], "relaxed_in": "r²SCAN", "starting_structure": "a calculated one from the Materials Cloud three-dimensional crystals database, as copied in the data set Massive Atomic Diversity"}, "ground_state": {"method": "r²SCAN", "program": "our DFT code", "energy_above_hull_meV_per_atom": 0, "magnetic_order": "none"}, "notes_on_the_results": {"notes": ["Within 1.5 eV of the Fermi level the density of states, per eV and atom and averaged over about 0.1 eV, is highest (0.66) at the upper end of that range. Within 1.5 eV of the Fermi level it is lowest (0.25) at +0.55 eV.", "The remaining notes are on the crystal's structure and ground state.", "Learned potentials relaxed some other structures of this formula and put them higher, and DFT didn't calculate them, so one may still be lower."]}, "run_times": {"this_property": ["Our DFT code, r²SCAN single point with density of states (40 atoms, 5×5×5 k-mesh, 9×9×9 k-mesh for the density of states): 12 min on 16 vCPUs (AMD EPYC)."]}}